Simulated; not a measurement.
{"formula": "PuS", "space_group": "R-3m", "property": "surface energy and work function", "of": {"face": "(0 0 0 1)", "termination": "half a plane of S, with Pu at 1.70 Å beneath it as cut"}, "method": {"name": "r²SCAN on a slab", "program": "dft", "known_error": "In our r²SCAN tests on four faces of Fe and Ni, work functions were 0.25 to 1.0 eV too low, and Fe's mean surface energy matched measurement; other magnets' are untested."}, "notes": ["The slab was started in the crystal's magnetic order, and no other was tried at the face.", "Its f electrons can settle in other orbitals than the crystal's, which isn't checked directly. In our tests that moved a metal's surface energy by about 0.1 J/m², and made an oxide's far too high.", "The surface stress is rough: in our test on one face of a metal, it went from 0.8 to 1.9 N/m with the mesh and the thickness.", "The moments are sizes, for each element's outermost atoms, however deep those lie. Each is within a sphere whose radius is about 0.4 of its atom's shortest bond, so a change in that bond at the face changes the value by that alone.", "The cut leaves half of one plane on each side, and a face that ends in a whole plane can have very different values.", "The cut breaks 23.0 Pu–S (2.81 Å) bonds per nm², for the two new faces together.", "The slab is bare and stoichiometric. A learned potential (PET-OMat) chose its cut and starting positions, from which r²SCAN relaxed it. A reconstruction may have been missed, and no other thickness was tried.", "The values leave out spin–orbit coupling.", "The remaining notes are on the crystal's structure and ground state.", "A partly filled 5f shell has several states in r²SCAN, and a calculation can end in one that is up to 0.1 eV per atom above the lowest, with another gap and another ranking of the magnetic orders. In our tests, r²SCAN's volumes for metals with moments on plutonium ran from 6% too small to 10% too large. An order of the 5f electrons can distort a crystal far more here than it really does: in our tests it strained a cubic one by 3.5%.", "The ground state's moments on plutonium are the spins alone, without the orbital moments that spin–orbit coupling brings. The real moments on plutonium, and their order, may be quite different, and in many such metals they vanish.", "DFT can miss strong correlation in the 5f bands of plutonium, so the real states at the Fermi level may be quite different.", "r²SCAN can give a metal moments that are too large, or that the real one lacks, and can choose the wrong order."], "caution": "Some of these results are doubtful; see the notes after them.", "values": {"surface_energy_J_per_m2": 1.55, "work_function_eV": 4.44, "tensile_surface_stress_averaged_over_directions_N_per_m": 0.0, "outer_atoms_move_out_from_slab_middle_A": {"S": -0.16}, "moment_within_spheres_of_topmost_atoms_μB": {"Pu": 4.91}, "their_moment_within_spheres_in_the_crystal_μB": {"Pu": 4.88}}, "structure": {"cell": {"a": 3.88, "c": 10.205}, "sites": [["Pu", "3a", 0, 0, 0], ["S", "3b", 0, 0, 0.5]], "relaxed_in": "r²SCAN", "starting_structure": "a measured one from the Crystallography Open Database", "slab": {"atoms": 16, "thickness_A": 13.6, "surface_cell": {"a": 3.88, "b": 6.72, "gamma": 90.0}}}, "ground_state": {"method": "r²SCAN", "program": "dft", "energy_above_hull_meV_per_atom": 0, "magnetic_order": "antiferromagnetic"}, "notes_on_the_results": {"notes": ["The final run lies 0.08 J/m² above the end of the relaxation, so it may be in another state of its spins or orbitals, in which the atoms weren't relaxed.", "The final run leaves forces of up to 0.12 eV/Å, so the moves are rough.", "Another cut of this face gives 1.63 J/m², as the mean of its two sides.", "Another cut of this face gives 1.6 J/m².", "The remaining notes are on the crystal's structure and ground state.", "The crystal's relaxation began in space group Fm-3m with 2 atoms in the primitive cell, and didn't keep that symmetry.", "Spin–orbit coupling takes the ground state's density of states at the Fermi level from 0.45 to 0.00 per eV per atom."]}, "run_times": {"this_property": ["The learned potential PET-OMat, first guess at the structure, which DFT may not use (4 atoms): 8 s on 4 vCPUs (AMD EPYC).", "The learned potential PET-OMat, screening and relaxations of candidate slabs, 3 runs (at most 96 atoms): from 17 s (1 face) to 72 s (12 faces) on 16 vCPUs, summing to 2.0 min.", "r²SCAN relaxation in a fixed cell, 6 runs (spin-polarised, cell with vacuum): from 69 s (8 atoms, 100 k-points, 4 steps) to 27 min (32 atoms, 30 k-points, 5 steps) on 16 vCPUs (AMD EPYC), summing to 72 min.", "r²SCAN relaxation in a fixed cell (16 atoms, 60 k-points, spin-polarised, cell with vacuum, 5 steps): 19 min on 32 vCPUs (AMD EPYC).", "r²SCAN single point, 10 runs (spin-polarised): from 80 s (4 atoms, 2,352 k-points) to 32 min (16 atoms, 126 k-points, cell with vacuum) on 16 vCPUs (AMD EPYC), summing to 90 min.", "r²SCAN single point, 2 runs (spin-polarised): 2.0 min (4 atoms, 1,960 k-points) and 4.1 min (8 atoms, 196 k-points, cell with vacuum) on 4 vCPUs (AMD EPYC).", "r²SCAN relaxation in a fixed cell, with its SCF unconverged (16 atoms, 60 k-points, spin-polarised, cell with vacuum, 1 step): 13 min on 16 vCPUs (AMD EPYC).", "r²SCAN single point with band energies (32 atoms, 56 k-points, bands at 20 k-points, spin-polarised, cell with vacuum): 18 min on 16 vCPUs (AMD EPYC).", "Together these used 63 vCPU-hours.", "These runs were for 7 cuts of its faces together."]}}